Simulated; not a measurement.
{"formula": "SrCuAlS3", "space_group": "P2_1/m", "property": "elastic stiffness", "method": {"name": "r²SCAN, from the stresses under strains of about 1% with the atoms relaxed, at 0 K", "program": "dft", "known_error": "In our tests of r²SCAN on semiconductors and insulators without moments, the bulk modulus was typically 6% from the measured one (167 crystals), and the shear modulus 4%, mostly too high (57)."}, "notes": ["The constants are the independent ones, in Voigt's notation, with x along a and y in the plane of a and b.", "The first three moduli are a polycrystal's, as Hill's means of Reuss's and Voigt's bounds, and they give the sound speeds and the Debye temperature. The hydrostatic bulk modulus is a single crystal's, in the limit of zero pressure. The minimum conductivity is Cahill's estimate of what vibrations alone would carry in the same solid fully disordered, at high temperature, and isn't the crystal's.", "An elastically stable crystal can still have unstable vibrations.", "The remaining notes are on the crystal's structure and ground state.", "r²SCAN puts Cu's and Ag's filled d levels too high, so such a compound's gap is typically 0.6 to 1.1 eV too narrow, and can close."], "values": {"bulk_modulus_GPa": 66.5, "shear_modulus_GPa": 37.4, "young_modulus_GPa": 94.5, "poisson_ratio": 0.26, "elastically_stable": true, "elastic_constants_GPa": {"C11": 85.0, "C12": 34.0, "C13": 53.3, "C22": 136, "C23": 43.2, "C33": 133, "C44": 41.4, "C55": 40.5, "C66": 39.6, "C15": -10.1, "C25": 2.3, "C35": 9.3, "C46": 1.7}, "density_g_per_cm3": 3.91, "hydrostatic_bulk_modulus_GPa": 64.5, "bulk_modulus_bounds_GPa": [64.5, 68.4], "shear_modulus_bounds_GPa": [35.6, 39.3], "universal_anisotropy_index": 0.58, "bulk_over_shear_modulus": 1.78, "young_moduli_along_x_y_z_GPa": [56.7, 118, 90.6], "linear_compressibilities_along_x_y_z_per_TPa": [8.56, 4.36, 2.58], "longitudinal_sound_speed_km_per_s": 5.45, "transverse_sound_speed_km_per_s": 3.09, "mean_sound_speed_km_per_s": 3.44, "debye_temperature_K": 381, "minimum_lattice_thermal_conductivity_W_per_m_K": 0.9}, "structure": {"cell": {"a": 7.713, "b": 3.749, "c": 8.392, "beta": 106.39}, "sites": [["Sr", "2e", 0.2043, 0.25, 0.2541], ["Cu", "2e", 0.0737, 0.25, 0.5855], ["Al", "2e", 0.6684, 0.25, 0.15], ["S", "2e", 0.1222, 0.25, 0.8682], ["S", "2e", 0.5486, 0.25, 0.8559], ["S", "2e", 0.7555, 0.25, 0.45]], "relaxed_in": "r²SCAN", "starting_structure": "a calculated one from the Open Quantum Materials Database"}, "ground_state": {"method": "r²SCAN", "program": "dft", "energy_above_hull_meV_per_atom": 103, "magnetic_order": "none"}, "run_times": {"this_property": ["r²SCAN relaxation in a fixed cell for the elastic constants, 9 runs (12 atoms, 80 k-points): from 8 s (3 steps) to 17 s (5 steps) on 16 vCPUs (AMD EPYC), summing to 1.8 min."]}}